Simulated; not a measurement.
{"formula": "Tl3OF", "space_group": "P2_1/m", "property": "effective masses", "method": {"name": "r²SCAN+rVV10 without spin–orbit coupling or phonons, as the bare bands' conductivity masses, averaged over each edge's carriers at 300 K", "program": "The DFT code and BoltzTraP2 26.3.1", "known_error": "In our tests against HSE06 with spin–orbit coupling, r²SCAN's mean masses were 8% off for the electrons of 12 semiconductors and 13% off for the holes of nine, which were mostly too light."}, "notes": ["A carrier's mass is the harmonic mean over directions.", "The distance to the next band is the least at one k-point, among the states within 0.1 eV of the edge.", "Spin–orbit coupling on its heavy atoms can change the masses markedly.", "Coordinates of k are in the reciprocal axes of the conventional cell."], "caution": "The crystal's structure or ground state is in some doubt; see the notes after the results.", "values": {"electron_mass_mₑ": 0.45, "electron_masses_by_direction_mₑ": {"along b": 0.21, "at 2° from c": 0.6, "at 2° from the normal to the bc plane": 4.1}, "electron_mass_within_layers_mₑ": 0.35, "electron_density_of_states_mass_mₑ": 2.3, "effective_density_of_conduction_states_at_300_K_per_cm3": 9e+19, "conduction_bottom_at": "near k = (0.37, 0.45, −0.43)", "distance_to_the_next_conduction_band_eV": 0.04, "hole_mass_mₑ": 0.67, "hole_masses_by_direction_mₑ": {"at 9° from c": 0.32, "at 9° from the normal to the bc plane": 1.0, "along b": 2.6}, "hole_mass_within_layers_mₑ": 0.93, "hole_density_of_states_mass_mₑ": 1.6, "effective_density_of_valence_states_at_300_K_per_cm3": 5.1e+19, "valence_top_at": "near k = (0.5, 0.23, −0.5)", "distance_to_the_next_valence_band_eV": 0.52}, "structure": {"cell": {"a": 7.379, "b": 3.574, "c": 9.649, "beta": 107.4}, "sites": [["Tl", "2e", 0.0135, 0.25, 0.3109], ["Tl", "2e", 0.2824, 0.25, 0.9833], ["Tl", "2e", 0.5109, 0.25, 0.3398], ["O", "2e", 0.6222, 0.25, 0.1483], ["F", "2e", 0.8393, 0.25, 0.4943]], "relaxed_in": "r²SCAN+rVV10", "starting_structure": "a calculated one from the Alexandria database"}, "ground_state": {"method": "r²SCAN+rVV10", "program": "dft", "energy_above_hull_meV_per_atom": 103, "magnetic_order": "none"}, "notes_on_the_results": {"notes": ["The remaining notes are on the crystal's structure and ground state.", "At its size, the gap in r²SCAN+rVV10 is typically 20 to 40% too narrow, by our tests, and can be under half the real one."]}, "run_times": {"this_property": ["r²SCAN+rVV10 single point with band energies, 5 runs (10 atoms, 100 k-points): from 6 s (bands at 279 k-points) to 11 s (bands at 248 k-points) on 16 vCPUs, summing to 44 s.", "r²SCAN+rVV10 single point with band energies (10 atoms, 100 k-points, bands at 2 k-points): 13 s on 4 vCPUs (Intel Xeon).", "BoltzTraP2, band interpolation and Boltzmann transport (10 atoms, 4 bands, 559 irreducible k-points): 6 s on 4 vCPUs (AMD EPYC).", "Together these used 13 vCPU-minutes."]}}